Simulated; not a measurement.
{"formula": "LaCoGa2", "space_group": "Cmcm", "property": "Bader charges", "method": {"name": "r²SCAN, with Bader's analysis of the density", "program": "our DFT code", "known_error": "In our tests on over 100 crystals, our DFT code's and VASP's mean charges of an element differed by 0.01 e in the median, and by about 0.3 e at most, in perchlorates, where our DFT code's match a calculation with all the electrons."}, "notes": ["A Bader charge is not an oxidation state: in a salt it's usually smaller, and in an alloy it also counts how the atoms share the space.", "Our own script averages the atoms' charges, and gives any maximum of the density on a bond between two like atoms of a non-metal or metalloid to those atoms.", "Electrons between the atoms, as in an electride, count as an atom's unless the density has a maximum there.", "The remaining notes are on the crystal's structure and ground state.", "r²SCAN puts the magnetic metals Cr, Fe and Co too low in energy beside many of their compounds, so one that has been made can seem unstable, most of all where that element is among its competing phases."], "caution": "The crystal's structure or ground state is in some doubt; see the notes after the results.", "values": {"mean_charges_e": {"La": 1.3, "Co": -0.71, "Ga": -0.3}, "mean_basin_volumes_Å3": {"La": 22.2, "Co": 15.5, "Ga": 18.5}}, "structure": {"cell": {"a": 4.108, "b": 10.245, "c": 7.106}, "sites": [["La", "4c", 0, 0.0488, 0.25], ["Co", "4c", 0, 0.7951, 0.25], ["Ga", "8f", 0, 0.329, 0.0545]], "relaxed_in": "r²SCAN", "starting_structure": "a guess, made by putting other elements into a known structure and scaling its cell"}, "ground_state": {"method": "r²SCAN", "program": "our DFT code", "energy_above_hull_meV_per_atom": 162, "magnetic_order": "none"}, "notes_on_the_results": {"notes": ["The remaining notes are on the crystal's structure and ground state.", "The crystal's relaxation began in space group P2_1/m with 8 atoms in the primitive cell, and ended within 0.03 Å of the higher symmetry of space group Cmcm.", "Another structure of this formula, one built by analogy with a form of SmCoGa₂, in space group Cmmm, lies 61 meV per atom below the crystal."]}, "run_times": {"this_property": ["Our DFT code, r²SCAN single point with Bader charges (8 atoms, 648 k-points): 41 s on 16 vCPUs (Intel Xeon)."]}}